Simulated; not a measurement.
{"formula": "C8H12N6O7", "space_group": "P2_1", "property": "effective masses", "method": {"name": "r²SCAN+rVV10 without spin–orbit coupling or phonons, as the bare bands' conductivity masses, averaged over each edge's carriers at 300 K", "program": "The DFT code and BoltzTraP2 26.3.1"}, "notes": ["A carrier's mass is the harmonic mean over directions.", "The distance to the next band is the least at one k-point, among the states within 0.1 eV of the edge.", "A density-of-states mass gives the effective density of states at 300 K, and can lie under the conductivity mass where a band isn't parabolic.", "Values are capped at 50 mₑ. A heavier mass is only rough, and the interpolation's noise can make it far too light.", "Coordinates of k are in the reciprocal axes of the conventional cell.", "The remaining notes are on the crystal's structure and ground state.", "In a crystal of molecules, the gap in r²SCAN+rVV10 was typically 35 to 45% narrower than by G₀W₀ in our tests."], "values": {"electron_mass_mₑ": 13, "electron_masses_by_direction_mₑ": {"along b": 4.7, "at 6° from c": "over 50", "at 6° from the normal to the bc plane": "over 50"}, "electron_density_of_states_mass_mₑ": 8.2, "effective_density_of_conduction_states_at_300_K_per_cm3": 5.8e+20, "conduction_bottom_at": "zone-boundary point k = (0.5, 0, −0.5)", "distance_to_the_next_conduction_band_eV": 0.0, "hole_mass_mₑ": 27, "hole_masses_by_direction_mₑ": {"along b": 9.5, "at 5° from c": "over 50", "at 5° from the normal to the bc plane": "over 50"}, "hole_density_of_states_mass_mₑ": 13, "effective_density_of_valence_states_at_300_K_per_cm3": 1.2e+21, "valence_top_at": "zone-boundary point k = (0.5, 0, 0)", "distance_to_the_next_valence_band_eV": 0.0}, "structure": {"cell": {"a": 9.402, "b": 4.866, "c": 13.391, "beta": 95.24}, "sites": [["C", "2a", 0.0746, 0, 0.3291], ["C", "2a", 0.0824, 0.9601, 0.2272], ["C", "2a", 0.161, 0.8344, 0.3928], ["C", "2a", 0.1708, 0.7666, 0.1889], ["C", "2a", 0.2504, 0.6366, 0.3585], ["C", "2a", 0.2558, 0.6032, 0.2556], ["C", "2a", 0.347, 0.3837, 0.8798], ["C", "2a", 0.355, 0.3935, 0.2166], ["H", "2a", 0.0044, 0.1531, 0.3565], ["H", "2a", 0.1725, 0.742, 0.1086], ["H", "2a", 0.2042, 0.0719, 0.8695], ["H", "2a", 0.2296, 0.2349, 0.9868], ["H", "2a", 0.2532, 0.296, 0.6631], ["H", "2a", 0.3153, 0.5127, 0.4118], ["H", "2a", 0.3637, 0.0387, 0.6925], ["H", "2a", 0.3978, 0.5709, 1.0121], ["H", "2a", 0.4495, 0.5018, 0.76], ["H", "2a", 0.4404, 0.1581, 0.4041], ["H", "2a", 0.48, 0.9388, 0.4871], ["H", "2a", 0.4995, 0.6761, 0.9143], ["O", "2a", 0.0195, 0.1446, 0.0704], ["O", "2a", 0.1017, 0.7644, 0.8064], ["O", "2a", 0.0968, 0.0733, 0.5302], ["O", "2a", 0.221, 0.7015, 0.5565], ["O", "2a", 0.3461, 0.3557, 0.1234], ["O", "2a", 0.4401, 0.2714, 0.2797], ["O", "2a", 0.4383, 0.1225, 0.4757], ["N", "2a", -0.0062, 0.1351, 0.1581], ["N", "2a", 0.1596, 0.8723, 0.5012], ["N", "2a", 0.2456, 0.2276, 0.9133], ["N", "2a", 0.2999, 0.1825, 0.7207], ["N", "2a", 0.3842, 0.3538, 0.7864], ["N", "2a", 0.4134, 0.5746, 0.9383]], "relaxed_in": "r²SCAN+rVV10", "starting_structure": "a measured one from the Crystallography Open Database"}, "ground_state": {"method": "r²SCAN+rVV10", "program": "dft", "energy_above_hull_meV_per_atom": 349, "magnetic_order": "none"}, "notes_on_the_results": {"notes": ["Electrons, whose edge lies at the zone-boundary point k = (0.5, 0, −0.5): 4.71 mₑ along b, 93 at 6° from c and 130 at 6° from the normal to the bc plane, with a harmonic mean of 13.0. Their density-of-states mass, with all bands and valleys, is 8.16 mₑ. At the edge's own wavevector, the next band lies 0.12 eV higher. Among the states within 0.1 eV of the edge, that vertical distance falls to zero.", "The valence band comes within 0.02 eV of its top at the zone-boundary point k = (0.5, 0, −0.5) too.", "Holes, whose edge lies at the zone-boundary point k = (0.5, 0, 0): 9.49 mₑ along b, 260 at 5° from c and 560 at 5° from the normal to the bc plane, with a harmonic mean of 27.0. Their band comes within 0.02 eV of that edge at the zone-boundary point k = (0.5, 0, −0.5), where the gap counts as direct. Their density-of-states mass, with all bands and valleys, is 13.3 mₑ. At the edge's own wavevector, the next band lies 0.03 eV lower. Among the states within 0.1 eV of the edge, that vertical distance falls to zero.", "The remaining notes are on the crystal's structure and ground state.", "Its volume ends 6% smaller than in the measured structure from which it began. The calculation leaves out thermal and zero-point expansion."], "on_the_method": {"known_error": "We have no test on crystals of molecules or on bands as narrow as its electrons' and holes', whose masses depend strongly on the functional, and whose real carriers often hop as small polarons."}}, "run_times": {"this_property": ["r²SCAN+rVV10 single point with band energies, 6 runs (66 atoms, 16 k-points): from 13 s (bands at 1 k-point) to 4.3 min (bands at 320 k-points) on 16 vCPUs, summing to 11 min.", "BoltzTraP2, band interpolation and Boltzmann transport (66 atoms, 10 bands, 288 irreducible k-points): 4 s on 4 vCPUs (Intel Xeon).", "Together these used 2.9 vCPU-hours."]}}